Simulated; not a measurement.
{"material": "amorphous SiO₂/largely crystalline HfO₂ with an oxide layer of 50% Ca and 50% Nb, at 3.6×10¹⁴ cations/cm²", "family": "thinner and thicker dipole layers between amorphous silica and largely crystalline hafnia", "design": {"dopant": "Ca", "codopant": "Nb", "share": 50, "cations": 4}, "added_cations_1e14_per_cm2": {"Ca": 1.81, "Nb": 1.81}, "method": "Learned potentials made this structure. NEP89 quenched the two films, and PET-MAD relaxed them, and then, with every mass set to 25 u, melted the middle of the stack at 5000 K, held it at 3200 K for 4.5 ps, cooled it to 1400 K in 9 ps and then to 100 K, and relaxed it. r²SCAN at 500 eV (PAW, Γ point, dipole correction) then relaxed it for up to 12 steps, towards 0.12 eV/Å. Atoms tagged 0 stayed where the potentials put them, and those tagged 2 moved as one body. The undoped stacks' and crystalline oxides' values were calculated beforehand in the DFT code, with the same PAW files. A threshold shift is the vacuum step of a blank, which is the same stack with a layer of HfO₂, less this stack's. The blank's layer has as many cations as this one. What HSE06 adds to the blank is taken from a blank with eight. No cell was tested for whether bonds still join the silica to the hafnia.", "check_against_measurements": "At this dose the method failed its check. With La, Al and Y, mean shifts from the blank were 0.165 V off, where predicting no shift gives 0.166, though the three came out in the measured order. From the stack with no layer, which wasn't the check's zero, they were 0.05 V off. The measured values were interpolated or scaled from other doses, and the other elements and quantities are unchecked at this one. No measured shift was compared for Ca. No measured shift was compared for Nb.", "limits": "There is no silicon channel, gate metal or fixed charge, and the layer was put at the interface by hand. The potentials have no explicit long-range electrostatics. PET-MAD's energies favour large dipoles more than r²SCAN's do, so it probably exaggerates differences between layers. The slab's free faces can set its gap. The melt's height is fixed by an assumed volume for each oxide, which the added thickness mostly repeats.", "note": "This is one small glass. Its step scatters from glass to glass by 0.6 to 1.2 V, depending on the layer, so only the mean of many is a prediction. A state's shares are as the DFT code divides it among the atoms, and another division would give other shares.", "zero_of_the_shifts": "The blank only adds HfO₂ to HfO₂, which should shift nothing, yet its vacuum step lies 0.21 ± 0.05 V from that of the stack with no layer, for an unknown cause. So the zero of these shifts is unsure by about that much, and those from the blank were mostly more negative than the measured ones.", "threshold_shift_of_all_cells_V": {"mean": -0.224, "standard_error": 0.067, "cells": 128, "mean_from_the_stack_with_no_layer": -0.011}, "r2SCAN": {"vacuum_step_hafnia_less_silica_eV": -2.085, "slab_gap_eV": 3.464, "highest_filled_state_shares": {"O": 0.93, "Si": 0.05, "Hf": 0.0, "Ca": 0.02, "Nb": 0.0}, "lowest_empty_state_shares": {"O": 0.36, "Si": 0.0, "Hf": 0.12, "Ca": 0.0, "Nb": 0.52}, "threshold_shift_V": 0.575, "largest_force_left_eV_per_angstrom": 0.345, "dopants": {"Ca": {"effective_coordination_number": 4.28, "oxygen_bond_angstrom": 2.337, "share_of_its_oxygens_on_Si": 0.38, "share_of_its_oxygens_on_Hf": 0.62}, "Nb": {"effective_coordination_number": 4.75, "oxygen_bond_angstrom": 1.953, "share_of_its_oxygens_on_Si": 0.09, "share_of_its_oxygens_on_Hf": 0.91}}, "Si_O_Si_bridges": 44, "oxygens_on_one_Si": 8, "O_O_bonds": 0}, "structure_from_the_learned_potentials": {"cell_angstrom": [10.5, 10.5, 28.0], "elements": "O O O O O O Si O Si Si Si O O O O O Si Si Si O O O O O O Si Si Si O O O Si O O O O Si O O O O Si O O O O Si Si O O Si Si O O Si O O O O O Si Si Si Si O O O Si O O O Si O O Hf O O Hf O Hf O O O Hf O Hf O O O O Hf O Hf Hf Hf Hf O O O O O O Hf O O O Hf O Hf O O O O Hf O O Hf Hf O O O Hf O O Hf O Hf O O O Hf Hf O O O Hf Hf O O O O Hf O O O O Ca Nb O O O O Nb Ca O", "tags": "10111001101101000101001001100010000101111001000010001111001111100101010121112212222122111221211121121122211112112222121221122112211122122111222111111111111", "positions_angstrom": [[8.049, 2.553, 9.95], [5.072, 6.774, 6.514], [6.274, 5.033, 8.895], [8.148, 4.114, 11.823], [0.796, 8.264, 11.995], [7.881, 7.636, 6.177], [1.552, 8.604, 6.519], [5.136, 6.555, 10.259], [4.715, 5.112, 9.504], [4.148, 9.952, 6.352], [7.688, 10.262, 11.446], [5.853, 2.616, 11.314], [2.979, 3.093, 6.421], [6.636, 8.393, 14.655], [3.766, 5.393, 8.244], [9.77, 1.144, 8.609], [4.413, 2.364, 6.653], [6.228, 7.994, 13.103], [8.202, 1.289, 9.012], [3.578, 2.611, 12.617], [1.189, 4.68, 8.003], [5.832, 3.13, 6.345], [0.687, 0.138, 12.734], [2.469, 7.542, 7.384], [9.342, 5.638, 5.456], [0.948, 6.72, 11.556], [3.228, 7.054, 13.49], [9.357, 4.074, 5.902], [6.7, 7.83, 8.368], [0.802, 9.751, 7.383], [1.113, 6.564, 9.945], [0.252, 5.694, 8.864], [4.373, 0.968, 5.804], [9.897, 6.681, 7.864], [2.63, 5.498, 5.921], [7.909, 6.498, 10.43], [3.447, 0.871, 8.806], [7.793, 1.227, 12.2], [0.634, 9.967, 10.036], [6.77, 3.446, 13.83], [10.073, 5.957, 12.005], [7.42, 2.819, 6.625], [1.883, 1.278, 8.623], [3.997, 3.938, 10.322], [0.444, 3.66, 5.814], [4.423, 2.023, 8.241], [1.805, 4.212, 6.546], [0.62, 0.262, 8.622], [6.567, 9.275, 12.116], [3.784, 10.035, 7.944], [9.432, 7.019, 6.323], [6.34, 7.835, 6.791], [4.661, 7.589, 12.968], [9.735, 4.799, 9.747], [6.61, 6.57, 9.469], [2.333, 6.353, 12.314], [8.34, 2.939, 5.216], [7.462, 1.465, 7.558], [7.13, 6.634, 13.063], [3.788, 1.119, 10.396], [2.713, 5.478, 15.948], [8.9, 5.321, 11.041], [4.231, 2.528, 11.187], [3.541, 6.37, 6.969], [8.438, 3.956, 7.3], [7.548, 0.026, 9.839], [2.795, 9.296, 5.646], [7.433, 2.688, 11.451], [5.598, 9.187, 6.227], [9.08, 9.495, 11.673], [0.24, 7.899, 5.78], [0.176, 9.679, 11.545], [7.818, 3.298, 20.765], [1.359, 4.949, 18.765], [2.15, 7.008, 18.667], [0.973, 0.577, 15.775], [7.817, 10.299, 20.766], [3.979, 1.544, 21.263], [3.438, 4.087, 16.568], [1.314, 6.794, 22.358], [7.861, 1.546, 22.723], [10.346, 6.796, 20.964], [10.345, 3.295, 20.966], [7.598, 3.255, 18.741], [2.608, 5.044, 22.734], [1.314, 3.294, 22.358], [6.487, 10.107, 17.305], [1.278, 1.389, 18.525], [6.511, 4.995, 19.028], [7.861, 5.046, 22.721], [6.568, 3.293, 22.352], [8.63, 4.819, 15.308], [9.231, 5.045, 21.25], [2.384, 3.246, 18.495], [7.699, 6.699, 18.692], [7.84, 10.449, 18.705], [0.168, 1.544, 22.778], [10.134, 8.649, 15.11], [0.197, 6.852, 18.06], [5.422, 1.543, 22.784], [6.535, 1.532, 18.956], [8.809, 1.761, 15.234], [1.314, 10.293, 22.358], [0.167, 5.045, 22.78], [2.568, 6.797, 20.777], [8.484, 6.992, 16.795], [10.317, 4.952, 17.271], [6.023, 1.616, 15.496], [5.294, 1.219, 17.317], [10.344, 10.294, 20.967], [5.899, 6.994, 17.854], [3.824, 1.702, 19.014], [5.092, 10.294, 20.971], [6.568, 6.793, 22.352], [2.608, 1.547, 22.735], [5.421, 8.543, 22.783], [7.407, 6.396, 15.038], [9.231, 1.544, 21.251], [1.341, 8.927, 17.853], [2.566, 3.298, 20.775], [7.819, 6.798, 20.765], [10.003, 8.46, 17.076], [3.328, 6.529, 17.068], [2.609, 8.546, 22.732], [3.98, 8.544, 21.261], [9.07, 1.569, 19.097], [1.136, 9.699, 14.411], [5.421, 5.044, 22.783], [7.86, 8.545, 22.72], [8.986, 5.076, 19.046], [2.643, 10.337, 18.54], [10.318, 1.599, 17.025], [0.167, 8.543, 22.78], [5.092, 3.294, 20.971], [9.161, 10.313, 17.155], [6.568, 10.293, 22.353], [9.232, 8.544, 21.25], [3.496, 8.526, 19.197], [3.696, 0.147, 16.943], [8.693, 8.53, 19.043], [5.092, 6.793, 20.969], [3.979, 5.044, 21.262], [2.566, 10.3, 20.776], [0.944, 3.279, 16.965], [2.527, 8.276, 14.275], [8.917, 3.274, 17.236], [7.492, 10.368, 15.187], [7.562, 3.124, 15.387], [6.156, 3.406, 17.198], [5.852, 5.438, 15.724], [3.425, 5.736, 14.501], [1.133, 5.63, 15.86], [5.165, 5.28, 17.619], [4.536, 3.454, 14.301], [3.894, 4.866, 19.06]]}, "structure_after_r2SCAN": {"cell_angstrom": [10.5, 10.5, 28.0], "elements": "O O O O O O Si O Si Si Si O O O O O Si Si Si O O O O O O Si Si Si O O O Si O O O O Si O O O O Si O O O O Si Si O O Si Si O O Si O O O O O Si Si Si Si O O O Si O O O Si O O Hf O O Hf O Hf O O O Hf O Hf O O O O Hf O Hf Hf Hf Hf O O O O O O Hf O O O Hf O Hf O O O O Hf O O Hf Hf O O O Hf O O Hf O Hf O O O Hf Hf O O O Hf Hf O O O O Hf O O O O Ca Nb O O O O Nb Ca O", "tags": "10111001101101000101001001100010000101111001000010001111001111100101010121112212222122111221211121121122211112112222121221122112211122122111222111111111111", "positions_angstrom": [[7.885, 2.586, 9.877], [5.072, 6.774, 6.514], [6.296, 5.05, 8.855], [8.154, 4.109, 11.825], [0.765, 8.285, 11.976], [7.881, 7.636, 6.177], [1.552, 8.604, 6.519], [5.156, 6.546, 10.251], [4.748, 5.118, 9.476], [4.148, 9.952, 6.352], [7.7, 10.297, 11.423], [5.831, 2.701, 11.621], [2.979, 3.093, 6.421], [6.545, 8.564, 14.582], [3.766, 5.393, 8.244], [9.77, 1.144, 8.609], [4.413, 2.364, 6.653], [6.149, 8.149, 13.046], [8.202, 1.289, 9.012], [3.458, 2.7, 12.597], [1.189, 4.68, 8.003], [5.832, 3.13, 6.345], [0.699, 0.202, 12.714], [2.469, 7.542, 7.384], [9.342, 5.638, 5.456], [0.93, 6.744, 11.562], [3.187, 7.191, 13.491], [9.357, 4.074, 5.902], [6.7, 7.83, 8.368], [0.802, 9.751, 7.383], [1.106, 6.558, 9.954], [0.252, 5.694, 8.864], [4.373, 0.968, 5.804], [9.897, 6.681, 7.864], [2.63, 5.498, 5.921], [7.926, 6.494, 10.412], [3.447, 0.871, 8.806], [7.836, 1.276, 12.135], [0.621, 9.983, 10.042], [6.76, 4.451, 14.24], [10.062, 5.964, 12.012], [7.42, 2.819, 6.625], [1.883, 1.278, 8.623], [4.085, 3.909, 10.285], [0.444, 3.66, 5.814], [4.423, 2.023, 8.241], [1.805, 4.212, 6.546], [0.62, 0.262, 8.622], [6.496, 9.402, 12.039], [3.784, 10.035, 7.944], [9.432, 7.019, 6.323], [6.34, 7.835, 6.791], [4.578, 7.753, 12.897], [9.741, 4.783, 9.748], [6.624, 6.571, 9.46], [2.303, 6.411, 12.357], [8.34, 2.939, 5.216], [7.462, 1.465, 7.558], [7.074, 6.822, 12.981], [3.838, 1.136, 10.401], [2.697, 5.645, 15.958], [8.909, 5.323, 11.033], [4.218, 2.545, 11.22], [3.541, 6.37, 6.969], [8.438, 3.956, 7.3], [7.584, 0.016, 9.816], [2.795, 9.296, 5.646], [7.42, 2.714, 11.415], [5.598, 9.187, 6.227], [9.069, 9.523, 11.713], [0.24, 7.899, 5.78], [0.166, 9.708, 11.557], [7.768, 3.526, 20.757], [1.307, 5.233, 18.778], [1.971, 7.263, 18.669], [0.901, 0.63, 15.946], [7.767, 10.527, 20.758], [3.929, 1.773, 21.255], [3.433, 4.307, 16.641], [1.264, 7.022, 22.35], [7.811, 1.775, 22.715], [10.296, 7.024, 20.956], [10.295, 3.523, 20.958], [7.554, 3.511, 18.726], [2.558, 5.272, 22.726], [1.264, 3.522, 22.35], [6.338, 10.447, 17.255], [1.256, 1.605, 18.705], [6.502, 5.243, 19.051], [7.811, 5.274, 22.713], [6.518, 3.521, 22.344], [8.684, 5.18, 15.708], [9.181, 5.273, 21.242], [2.359, 3.544, 18.564], [7.659, 6.971, 18.655], [7.713, 10.677, 18.675], [0.118, 1.772, 22.77], [10.144, 8.829, 15.051], [0.117, 7.028, 17.721], [5.371, 1.771, 22.776], [6.478, 1.804, 18.936], [8.573, 2.032, 14.829], [1.264, 10.521, 22.35], [0.117, 5.273, 22.772], [2.517, 7.026, 20.769], [8.164, 7.546, 16.733], [10.263, 5.09, 17.116], [5.944, 2.008, 15.409], [5.187, 1.566, 17.299], [10.294, 10.522, 20.959], [5.743, 7.348, 18.235], [3.797, 1.929, 19.019], [5.042, 10.522, 20.963], [6.518, 7.021, 22.344], [2.558, 1.775, 22.727], [5.371, 8.771, 22.775], [7.301, 6.507, 14.968], [9.181, 1.772, 21.243], [1.12, 9.185, 18.08], [2.516, 3.527, 20.767], [7.768, 7.026, 20.757], [9.862, 8.726, 16.992], [3.163, 6.758, 17.102], [2.559, 8.774, 22.724], [3.93, 8.772, 21.253], [9.033, 1.73, 19.119], [1.156, 9.881, 14.44], [5.371, 5.272, 22.775], [7.81, 8.774, 22.712], [8.948, 5.271, 18.926], [2.599, 10.528, 18.543], [10.37, 1.702, 17.287], [0.117, 8.771, 22.772], [5.042, 3.522, 20.963], [8.966, 10.598, 17.064], [6.518, 10.521, 22.345], [9.182, 8.772, 21.242], [3.417, 8.747, 19.173], [3.609, 0.454, 16.92], [8.659, 8.787, 19.05], [5.042, 7.021, 20.961], [3.929, 5.272, 21.254], [2.516, 10.528, 20.768], [0.896, 3.413, 17.062], [2.483, 8.405, 14.292], [8.829, 3.222, 17.152], [7.329, 10.576, 15.149], [7.545, 3.335, 15.498], [6.14, 3.705, 17.202], [5.691, 6.037, 15.98], [3.463, 5.92, 14.536], [1.134, 5.635, 15.735], [5.105, 5.646, 17.733], [4.564, 3.689, 14.144], [3.833, 5.067, 19.12]]}, "run_times": ["melt and quench of 2 cells with the learned potential PET-MAD, 64 runs (155 atoms): 2,238 to 5,243 s each on 4 vCPUs (AMD EPYC, Intel Xeon).", "r²SCAN relaxation, 128 runs (155 atoms): 98 to 640 s each on 16 vCPUs (AMD EPYC, Intel Xeon).", "HSE06 single point, 4 runs (155 atoms): 400 to 647 s each on 16 vCPUs (AMD EPYC)."]}